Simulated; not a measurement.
{"formula": "C19H20O4", "space_group": "P1", "property": "Bader charges", "method": {"name": "r²SCAN+rVV10, with Bader's analysis of the density", "program": "our DFT code", "known_error": "In our tests on over 100 crystals, our DFT code's and VASP's mean charges of an element differed by 0.01 e in the median, and by about 0.3 e at most, in perchlorates, where our DFT code's match a calculation with all the electrons."}, "notes": ["Sites are numbered by element in the order of the structure's list, and are given only where an element's atoms differ by 0.05 e or more.", "A Bader charge is not an oxidation state: in a salt it's usually smaller, and in an alloy it also counts how the atoms share the space.", "Our own script averages the atoms' charges, and gives any maximum of the density on a bond between two like atoms of a non-metal or metalloid to those atoms.", "The remaining notes are on the crystal's structure and ground state.", "In a crystal of molecules, the gap in r²SCAN+rVV10 was typically 35 to 45% narrower than by G₀W₀ in our tests."], "structure": {"cell": {"a": 5.175, "b": 7.5, "c": 9.775, "alpha": 77.64, "beta": 83.5, "gamma": 87.7}, "sites": [["C", "1a", 0, 0, 0], ["C", "1a", -0.0138, 0.8994, 0.5497], ["C", "1a", -0.0084, 0.7274, 0.6373], ["C", "1a", 0.1326, 0.5612, 0.2819], ["C", "1a", 0.1482, 0.218, 0.4584], ["C", "1a", 0.1593, 0.7541, 0.1927], ["C", "1a", 0.1682, 0.0308, 0.5533], ["C", "1a", 0.1735, 0.4031, 0.2006], ["C", "1a", 0.1784, 0.6835, 0.7315], ["C", "1a", 0.1866, 0.2135, 0.2984], ["C", "1a", 0.3089, 0.5287, 0.397], ["C", "1a", 0.3171, 0.3643, 0.482], ["C", "1a", 0.3547, 0.9849, 0.6476], ["C", "1a", 0.359, 0.8132, 0.7364], ["C", "1a", 0.4302, 0.4185, 0.1101], ["C", "1a", 0.454, 0.1404, 0.258], ["C", "1a", 0.8115, 0.0619, 0.8924], ["C", "1a", 0.8447, 0.2583, 0.8135], ["C", "1a", 0.9755, 0.8043, 0.0801], ["H", "1a", 0.0363, 0.2779, 0.7537], ["H", "1a", 0.006, 0.7181, 0.002], ["H", "1a", 0.0216, 0.4102, 0.1304], ["H", "1a", 0.0443, 0.1223, 0.2769], ["H", "1a", 0.1239, 0.8459, 0.2659], ["H", "1a", 0.1837, 0.55, 0.801], ["H", "1a", 0.3594, 0.7769, 0.1449], ["H", "1a", 0.4195, 0.6424, 0.4111], ["H", "1a", 0.4356, 0.339, 0.5688], ["H", "1a", 0.5005, 0.0817, 0.6534], ["H", "1a", 0.5034, 0.7799, 0.8101], ["H", "1a", 0.6146, 0.0393, 0.947], ["H", "1a", 0.6976, 0.2968, 0.7402], ["H", "1a", 0.8231, 0.3517, 0.8856], ["H", "1a", 0.7725, 0.7842, 0.1254], ["H", "1a", 0.8355, 0.9672, 0.8204], ["H", "1a", 0.8366, 0.9323, 0.4786], ["H", "1a", 0.8477, 0.628, 0.633], ["H", "1a", 0.9302, 0.546, 0.3317], ["H", "1a", 0.9442, 0.264, 0.4753], ["O", "1a", 0.1634, 0.101, 0.0213], ["O", "1a", 0.5107, 0.5388, 0.0154], ["O", "1a", 0.5598, 0.9994, 0.3052], ["O", "1a", 0.5861, 0.2667, 0.152]], "relaxed_in": "r²SCAN+rVV10", "starting_structure": "a measured one from the Crystallography Open Database"}, "values": {"mean_charges_e": {"C": 0.2, "H": 0.05, "O": -1.2}, "charges_of_unlike_sites_e": {"C1": 1.01, "C2": -0.06, "C3": -0.04, "C4": 0.04, "C5": 0.04, "C6": 0.04, "C7": -0.02, "C8": 0.01, "C9": -0.05, "C10": 0.02, "C11": -0.07, "C12": -0.08, "C13": -0.04, "C14": -0.04, "C15": 1.59, "C16": 1.59, "C17": -0.03, "C18": 0.0, "C19": -0.03, "H1": 0.01, "H2": 0.05, "H3": 0.09, "H4": 0.09, "H5": 0.02, "H6": 0.06, "H7": 0.02, "H8": 0.08, "H9": 0.04, "H10": 0.03, "H11": 0.08, "H12": 0.06, "H13": -0.02, "H14": 0.04, "H15": 0.04, "H16": 0.04, "H17": 0.07, "H18": 0.04, "H19": 0.02, "H20": 0.03, "O1": -1.22, "O2": -1.22, "O3": -1.22, "O4": -1.13}, "mean_basin_volumes_Å3": {"C": 8.8, "H": 6.4, "O": 16.9}}, "ground_state": {"method": "r²SCAN+rVV10", "program": "our DFT code", "energy_above_hull_meV_per_atom": 170, "magnetic_order": "none"}, "notes_on_the_results": {"notes": ["The remaining notes are on the crystal's structure and ground state.", "Its volume ends 8% smaller than in the measured structure from which it began. The calculation leaves out thermal and zero-point expansion."]}, "run_times": {"this_property": ["Our DFT code, r²SCAN+rVV10 single point with Bader charges (43 atoms, 105 k-points): 32 s on 16 vCPUs (AMD EPYC)."]}}